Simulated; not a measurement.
{"formula": "CaMnF5", "space_group": "P2_1/c", "property": "effective masses", "method": {"name": "r²SCAN+U without spin–orbit coupling or phonons, as the bare bands' conductivity masses, averaged over each edge's carriers at 300 K", "program": "The DFT code and BoltzTraP2 26.3.1"}, "notes": ["A carrier's mass is the harmonic mean over directions.", "The distance to the next band is the least at one k-point, among the states within 0.1 eV of the edge.", "The moments are held in their order, which a real crystal may have lost at 300 K. Another order, even of nearly the same energy, can halve or double a heavy mass.", "Values are capped at 50 mₑ. A heavier mass is only rough, and the interpolation's noise can make it far too light.", "These masses can depend strongly on the U, and with the same U two codes differed by a quarter in one of our tests. Real carriers in such a crystal may hop as small polarons, which are left out.", "Coordinates of k are in the reciprocal axes of the conventional cell.", "The remaining notes are on the crystal's structure and ground state.", "In our tests on five chlorides and bromides, the gap in r²SCAN with a U was up to 1.5 eV too narrow. We have tested no fluoride, whose gap may be several eV too narrow.", "r²SCAN+U can choose the wrong magnetic order, or give one to a crystal that really has none."], "caution": "Some of these results are doubtful; see the notes after them.", "values": {"electron_mass_mₑ": 13, "electron_masses_by_direction_mₑ": {"along b": 4.9, "along a": 43, "normal to the ab plane": "over 50"}, "electron_density_of_states_mass_mₑ": 13, "effective_density_of_conduction_states_at_300_K_per_cm3": 1.2e+21, "conduction_bottom_at": "zone-boundary point k = (0.5, 0, 0)", "distance_to_the_next_conduction_band_of_its_spin_eV": 0.02, "hole_mass_mₑ": 7.4, "hole_masses_by_direction_mₑ": {"along c": 2.7, "along b": 33, "normal to the bc plane": "over 50"}, "hole_density_of_states_mass_mₑ": 12, "effective_density_of_valence_states_at_300_K_per_cm3": 1e+21, "valence_top_at": "zone-boundary point k = (0.5, 0, −0.5)", "distance_to_the_next_valence_band_of_its_spin_eV": 0.0}, "structure": {"cell": {"a": 5.425, "b": 9.94, "c": 7.934, "beta": 111.22}, "sites": [["Ca", "4e", 0.0292, 0.0196, 0.255], ["Mn", "4e", 0.3804, 0.2468, 0.5981], ["F", "4e", 0.1, 0.1205, 0.5562], ["F", "4e", 0.1361, 0.1123, 0.0034], ["F", "4e", 0.324, 0.1949, 0.3333], ["F", "4e", 0.3429, 0.6358, 0.364], ["F", "4e", 0.3874, 0.6085, 0.8075]], "relaxed_in": "r²SCAN+U (U = 1.7 eV on Mn)", "starting_structure": "a calculated one from the Alexandria database"}, "ground_state": {"method": "r²SCAN+U", "program": "dft", "energy_above_hull_meV_per_atom": 0, "magnetic_order": "antiferromagnetic"}, "notes_on_the_results": {"notes": ["The conduction band comes within 0.02 eV of its bottom at the zone-boundary point k = (0.5, 0, −0.5) too.", "Electrons, whose edge lies at the zone-boundary point k = (0.5, 0, 0): 4.92 mₑ along b, 42.6 along a and 1600 normal to the ab plane, with a harmonic mean of 13.2. Their band comes within 0.02 eV of that edge at the zone-boundary point k = (0.5, 0, −0.5), where the gap counts as direct. Their density-of-states mass, with all bands and valleys, is 13.0 mₑ. At the edge's own wavevector, the next band of its spin lies 0.19 eV higher. Among the states within 0.1 eV of the edge, that vertical distance falls to about 0.02 eV.", "Holes, whose edge lies at the zone-boundary point k = (0.5, 0, −0.5): 2.71 mₑ along c, 32.6 along b and 300 normal to the bc plane, with a harmonic mean of 7.43. Their density-of-states mass, with all bands and valleys, is 11.7 mₑ. At the edge's own wavevector, the next band of its spin lies 0.06 eV lower. Among the states within 0.1 eV of the edge, that vertical distance falls to zero.", "The gap of these bands, 2.11 eV, is well under HSE06's, 3.96, but HSE06 can overstate the gaps of such compounds, so either may be the nearer."], "on_the_method": {"known_error": "We have no test on magnets or on bands as narrow as its electrons' and holes', whose masses depend strongly on the functional and the U, and whose real carriers often hop as small polarons."}}, "run_times": {"this_property": ["r²SCAN+U single point with band energies, 5 runs (28 atoms, 108 k-points, spin-polarised): from 44 s (bands at 14 k-points) to 5.9 min (bands at 320 k-points) on 16 vCPUs (Intel Xeon), summing to 15 min.", "BoltzTraP2, band interpolation and Boltzmann transport (28 atoms, 8 bands, 348 irreducible k-points): 9 s on 4 vCPUs (Intel Xeon).", "Together these used 4.0 vCPU-hours."]}}